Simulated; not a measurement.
{"formula": "SrAu3Ge2", "space_group": "C2/m", "property": "Mössbauer parameters", "of": {"nucleus": "197Au"}, "method": {"name": "r²SCAN", "program": "dft", "known_error": "Those of linear gold(I) were 11 to 38% too small, and those of square-planar gold(III) up to 1.9 mm/s off, most of all where the measured one is near zero."}, "notes": ["Spin–orbit coupling is left out, which can move the gradients at and beside Au. In our tests it moved some heavy elements' by next to nothing, and Bi's in Bi₂Se₃ by over half.", "The line was fitted to shifts from −1.47 to +2.45 mm/s, so one outside that range may be further off."], "structure": {"cell": {"a": 16.701, "b": 4.47, "c": 7.543, "beta": 114.36}, "sites": [["Sr", "4i", 0.1521, 0, 0.0759], ["Au", "4i", 0.0444, 0, 0.3616], ["Au", "4i", 0.3184, 0, 0.5905], ["Au", "4i", 0.3803, 0, 0.2749], ["Ge", "4i", 0.1887, 0, 0.677], ["Ge", "4i", 0.489, 0, 0.8231]], "relaxed_in": "r²SCAN", "starting_structure": "a calculated one from the Alexandria database"}, "values": {"sites": {"Au1": {"isomer_shift_mm_per_s": null, "quadrupole_splitting_mm_per_s": 1.19, "Vzz_1e21_V_per_m2": 11.2, "asymmetry": 0.1, "Vzz_axis": "at 77° to its shortest bond (to Ge)"}, "Au2": {"isomer_shift_mm_per_s": null, "quadrupole_splitting_mm_per_s": -1.36, "Vzz_1e21_V_per_m2": -12.7, "asymmetry": 0.23, "Vzz_axis": "towards a neighbouring Ge"}, "Au3": {"isomer_shift_mm_per_s": null, "quadrupole_splitting_mm_per_s": 2.37, "Vzz_1e21_V_per_m2": 20.9, "asymmetry": 0.66, "Vzz_axis": "at 84° to its shortest bond (to Ge)"}}}, "ground_state": {"method": "r²SCAN", "program": "dft", "energy_above_hull_meV_per_atom": 63, "magnetic_order": "none"}, "notes_on_the_results": {"notes": ["The parameters are for atoms at rest. Velocities are for the γ ray of 77.3 keV. The splitting has the sign of eQVzz, for the ground level's tabulated quadrupole moment Q of +547 mb (Stone, IAEA, INDC(NDS)-0833, 2021). A site's number counts its element's sites in the structure's order.", "At Au1 the isomer shift comes out as +2.57 mm/s.", "At Au2 the isomer shift comes out as +2.52 mm/s.", "At Au3 the isomer shift comes out as +3.17 mm/s.", "By Löwdin's projections in the DFT code, Au1's d orbitals hold 9.65 electrons, and dxy + dx²−y² − (dxz + dyz)/2 − dz² is −0.09, with z along the axis of Vzz; Au2's d orbitals hold 9.65 electrons, and dxy + dx²−y² − (dxz + dyz)/2 − dz² is +0.07, with z along the axis of Vzz; Au3's d orbitals hold 9.64 electrons, and dxy + dx²−y² − (dxz + dyz)/2 − dz² is −0.08, with z along the axis of Vzz. These counts move charge from anions to cations, so they compare only between sites with like neighbours, and to about 0.03 electron. A positive imbalance makes Vzz more positive, but uneven p orbitals, which aren't counted, often outweigh it.", "The isomer shift is against a source in Pt, from the density at the nucleus by a straight line that is fitted to the measured shifts of 12 sites. It misses those by nearly a fifth of their range, so the shift isn't given as a value."]}, "run_times": {"this_property": ["r²SCAN single point with electric field gradients (12 atoms, 784 k-points): 26 s on 16 vCPUs (AMD EPYC).", "r²SCAN single point with electric field gradients on a coarser k-mesh as a check (12 atoms, 384 k-points): 37 s on 4 vCPUs (Intel Xeon).", "r²SCAN single point (12 atoms, 384 k-points): 42 s on 16 vCPUs (Intel Xeon).", "Together these used 21 vCPU-minutes."]}}